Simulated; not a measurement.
{"title": "The residual resistivity of amorphous Al2Y", "composition, at.%": {"Al": 66.7, "Y": 33.3}, "the perfect crystal": "Al2Y (C15), Fd-3m (227)", "series": ["The residual resistivity of amorphous Y–Al", "The residual resistivity of Al2Y (C15) as it loses its order", "The residual resistivity of amorphous aluminides"], "method": "The Kubo–Greenwood formula, summed by our own script on the levels and velocities of plane-wave PAW DFT in VASP 6.6.1, in r²SCAN, PBEsol and LDA, all on structures that PBEsol relaxed at 400 eV on 2×2×2 k-points. Each method has one self-consistent run on each cell, on 8 other inequivalent k-points, at 400 eV, with a Gaussian smearing of 0.1 eV and the PBE PAW datasets Al and Y_sv. The runs have no spin, and no moments were tried. A periodic cell conducts perfectly by itself, so each one's conductivity, as a mean over directions, was summed with an added scattering rate η of 0.1 to 0.5 eV (a Lorentzian's half width), and fitted to 1/(ρ + aη) + cη. The result is the cells' mean ρ, and the extrapolation is our own. The atoms are at rest, so it leaves out phonons, as well as grain boundaries, surfaces, spin–orbit coupling and localisation beyond the cell.", "structures found by": "Three glasses of 141 atoms in a cube were quenched on the learned potential PET-MAD-XS, which has no spin, with every mass set to 40 u. Each random packing was held at 3200 K for 4 ps, cooled to 960 K at a fixed volume, in 20 ps, and then further at zero pressure. The learned potential PET-MAD relaxed its atoms, and PBEsol then relaxed those and its volume. That is a far faster quench than any real one, and a deposited film may be less dense, differently ordered, partly crystalline or of several phases.", "our tests": "We haven't tested the size of the glass's cell, or the speed of its quench.", "lab check": "This method missed its lab check on glasses. r²SCAN (or PBEsol, for one with moments) was off by a factor of 1.5 on average, where our limit for passing is 1.35, against the measured resistivities of 14 amorphous alloys of transition metals with Si, Al or N. It was too low for 12 of them, and sevenfold too low for the richest in Si. It also put two of Ti with Si in the wrong order, among three pairs that differ only in composition. All were of two elements, only one had N, and none had Cu, Ru, Rh, Ir, B, C, O or two transition metals.", "results": {"r²SCAN": {"the residual resistivity, in µΩ·cm": 174, "the same from each cell alone, µΩ·cm": [178, 178, 168], "the same from η of 0.2 to 0.6 eV, µΩ·cm": 173, "states at the Fermi level, per eV and atom": 0.52, "the perfect crystal's states there": 0.59, "energy over the perfect crystal, eV per atom": 0.258}, "PBEsol": {"the residual resistivity, in µΩ·cm": 167, "the same from each cell alone, µΩ·cm": [170, 172, 160], "the same from η of 0.2 to 0.6 eV, µΩ·cm": 166, "states at the Fermi level, per eV and atom": 0.59, "the perfect crystal's states there": 0.71, "energy over the perfect crystal, eV per atom": 0.242}, "LDA": {"the residual resistivity, in µΩ·cm": 168, "the same from each cell alone, µΩ·cm": [170, 173, 160], "the same from η of 0.2 to 0.6 eV, µΩ·cm": 166, "states at the Fermi level, per eV and atom": 0.59, "the perfect crystal's states there": 0.73, "energy over the perfect crystal, eV per atom": 0.242}}, "the methods' range, as % of their mean": 4, "each element's rough share of the states at the Fermi level within the atoms' spheres, in r²SCAN, %": {"Al": 21, "Y": 79}, "the relaxed cells, in PBEsol": {"density, g/cm³": 3.7, "the perfect crystal's density, g/cm³": 3.98, "swelling over the perfect crystal with as many atoms, % by volume (unsure by 0.5 points or more)": 7.6, "shortest and typical distance from an atom of the first element to the nearest of the second, Å": {"Y–Y": [3.05, 3.48], "Y–Al": [2.83, 2.96], "Al–Al": [2.47, 2.63]}}, "the first cell": {"vectors, Å": [[14.437, 0.0, 0.0], [0.0, 14.437, 0.0], [0.0, 0.0, 14.437]], "atoms, Å": [["Al", 8.45, 1.63, 13.99], ["Al", 14.0, 10.2, 7.49], ["Al", 6.86, 9.0, 3.43], ["Al", 3.82, 5.27, 14.04], ["Al", 2.6, 1.58, 8.34], ["Al", 4.26, 0.78, 14.14], ["Al", 1.9, 6.33, 4.9], ["Al", 3.17, 12.19, 3.09], ["Al", 7.82, 5.6, 5.38], ["Al", 2.95, 12.53, 5.93], ["Al", 10.37, 3.79, 11.25], ["Al", 8.64, 6.35, 0.63], ["Al", 1.86, 11.65, 11.0], ["Al", 6.55, 0.4, 10.32], ["Al", 4.72, 2.26, 6.46], ["Al", 10.77, 5.65, 4.95], ["Al", 8.59, 11.54, 14.26], ["Al", 8.93, 4.89, 2.87], ["Al", 12.98, 13.35, 14.28], ["Al", 10.76, 2.33, 8.81], ["Al", 1.4, 1.38, 12.84], ["Al", 0.57, 1.94, 6.39], ["Al", 12.57, 8.95, 0.48], ["Al", 11.37, 3.74, 3.17], ["Al", 2.05, 13.35, 8.63], ["Al", 2.4, 7.35, 0.51], ["Al", 8.16, 0.53, 3.98], ["Al", 2.9, 0.23, 2.06], ["Al", 4.41, 11.26, 12.12], ["Al", 2.15, 9.99, 2.06], ["Al", 13.74, 2.44, 14.29], ["Al", 7.39, 12.88, 5.85], ["Al", 12.51, 13.81, 2.97], ["Al", 13.35, 5.47, 4.08], ["Al", 9.42, 12.75, 12.17], ["Al", 11.19, 11.16, 14.06], ["Al", 4.91, 10.33, 2.06], ["Al", 6.22, 11.13, 7.77], ["Al", 3.45, 8.2, 6.22], ["Al", 5.73, 12.3, 10.12], ["Al", 8.76, 5.48, 12.54], ["Al", 0.45, 4.54, 5.98], ["Al", 12.73, 6.07, 6.85], ["Al", 10.8, 11.46, 2.62], ["Al", 10.98, 10.43, 8.0], ["Al", 13.85, 4.74, 1.37], ["Al", 11.95, 13.45, 11.87], ["Al", 8.0, 1.88, 8.69], ["Al", 9.87, 13.07, 4.34], ["Al", 0.84, 9.38, 14.29], ["Al", 11.55, 4.83, 8.81], ["Al", 4.97, 12.98, 1.19], ["Al", 4.75, 2.1, 2.09], ["Al", 11.43, 1.06, 13.55], ["Al", 7.85, 8.06, 13.23], ["Al", 3.87, 7.5, 8.76], ["Al", 12.99, 0.22, 5.58], ["Al", 0.29, 0.29, 1.23], ["Al", 9.05, 2.35, 2.14], ["Al", 2.73, 0.64, 5.92], ["Al", 11.84, 9.22, 3.44], ["Al", 12.23, 8.62, 6.12], ["Al", 9.18, 7.58, 4.1], ["Al", 1.05, 6.5, 10.19], ["Al", 4.82, 5.58, 5.16], ["Al", 3.66, 9.7, 14.23], ["Al", 11.22, 14.21, 9.55], ["Al", 1.83, 5.4, 2.37], ["Al", 6.17, 5.85, 12.74], ["Al", 3.84, 2.94, 12.66], ["Al", 9.85, 8.84, 10.0], ["Al", 14.02, 7.89, 12.21], ["Al", 8.82, 4.48, 9.12], ["Al", 0.54, 9.62, 9.88], ["Al", 4.46, 4.87, 2.24], ["Al", 6.64, 6.32, 3.08], ["Al", 0.66, 0.78, 9.93], ["Al", 8.16, 9.55, 8.32], ["Al", 5.33, 9.45, 9.84], ["Al", 6.27, 10.51, 14.24], ["Al", 12.94, 6.35, 14.04], ["Al", 0.27, 13.61, 12.0], ["Al", 5.45, 8.48, 12.28], ["Al", 10.24, 6.34, 10.4], ["Al", 11.04, 10.96, 10.88], ["Al", 0.4, 12.7, 6.67], ["Al", 6.84, 0.58, 1.55], ["Al", 4.86, 2.43, 9.35], ["Al", 7.09, 1.13, 6.34], ["Al", 2.16, 2.89, 10.61], ["Al", 13.1, 1.01, 8.17], ["Al", 10.83, 1.28, 4.16], ["Al", 12.68, 5.43, 11.37], ["Al", 11.83, 1.59, 1.65], ["Y", 6.93, 3.24, 11.41], ["Y", 6.33, 4.53, 7.71], ["Y", 10.2, 0.06, 6.86], ["Y", 7.44, 12.04, 2.63], ["Y", 6.59, 3.23, 4.0], ["Y", 9.42, 1.07, 11.33], ["Y", 14.42, 3.96, 8.9], ["Y", 3.05, 4.78, 7.5], ["Y", 0.87, 7.53, 7.43], ["Y", 3.97, 5.33, 10.8], ["Y", 11.36, 6.6, 2.04], ["Y", 8.67, 12.59, 9.09], ["Y", 12.87, 2.14, 11.23], ["Y", 6.63, 13.51, 13.09], ["Y", 3.82, 7.78, 3.32], ["Y", 0.97, 4.86, 12.81], ["Y", 5.08, 10.78, 5.06], ["Y", 9.21, 3.18, 6.12], ["Y", 9.24, 9.2, 1.41], ["Y", 4.99, 13.91, 7.77], ["Y", 7.73, 10.4, 11.46], ["Y", 0.89, 13.81, 4.0], ["Y", 9.89, 13.86, 1.06], ["Y", 10.76, 8.04, 12.77], ["Y", 2.91, 3.22, 4.25], ["Y", 3.06, 10.57, 8.23], ["Y", 13.86, 11.36, 1.85], ["Y", 14.1, 2.46, 3.35], ["Y", 1.31, 10.14, 4.93], ["Y", 13.5, 12.45, 9.37], ["Y", 12.25, 3.15, 6.15], ["Y", 2.55, 8.57, 11.78], ["Y", 2.2, 12.51, 14.17], ["Y", 6.38, 8.0, 6.46], ["Y", 5.05, 14.37, 4.29], ["Y", 2.17, 2.85, 0.89], ["Y", 12.43, 11.62, 5.3], ["Y", 10.77, 3.92, 14.31], ["Y", 3.59, 14.41, 11.07], ["Y", 13.64, 10.85, 12.43], ["Y", 0.1, 7.84, 2.58], ["Y", 12.61, 7.97, 9.41], ["Y", 6.72, 3.86, 0.52], ["Y", 7.27, 7.04, 10.19], ["Y", 5.59, 7.58, 0.67], ["Y", 9.64, 7.01, 7.38], ["Y", 9.07, 10.32, 5.42]]}, "run_times": ["melting and quenching, on the learned potential PET-MAD-XS, 3 runs (141 atoms): 1,398 to 1,426 s each on 4 vCPUs (AMD EPYC).", "relaxations with the learned potential PET-MAD, and not DFT, 4 runs (141 to 204 atoms): 30 to 77 s each on 4 vCPUs (AMD EPYC).", "PBEsol relaxation, in VASP, 4 runs (141 to 204 atoms): 1,284 to 2,376 s each on 32 vCPUs (AMD EPYC).", "r²SCAN single point with optical matrix elements, in VASP, 6 runs (141 to 204 atoms): 913 to 5,333 s each on 32 vCPUs (AMD EPYC, Intel Xeon).", "PBEsol single point with optical matrix elements, in VASP, 6 runs (141 to 204 atoms): 702 to 2,151 s each on 32 vCPUs (AMD EPYC, Intel Xeon).", "LDA single point with optical matrix elements, in VASP, 6 runs (141 to 204 atoms): 570 to 1,362 s each on 32 vCPUs (AMD EPYC, Intel Xeon)."]}